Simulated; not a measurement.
{"formula": "Ca2La2Mg3", "space_group": "Cmmm", "property": "magnetic ground state among collinear orders", "method": {"name": "r²SCAN", "program": "dft", "known_error": "On metals with no moment on V to Ni or in an f shell in our tests, it told rightly whether a magnet has a net moment or is an antiferromagnet in 4 of 7, gave moments to 7 of 18 that have no magnetic order, and made weak magnets' moments several times too large. Its competing phases and elements may have used any of our builds. Put on one zero, their energies agreed within 0.13 meV per atom in nine of ten, but about one magnetic run in fifty ended in another state."}, "notes": ["The moments are spins alone, and a site's is that within a sphere whose radius is about 0.4 of its atom's shortest bond."], "caution": "Some of these results are doubtful; see the notes after them.", "values": {"magnetic_order": "antiferromagnetic", "kind_of_order_is_decided_in_this_method": true, "net_moment_μB_per_formula_unit": 0.0, "site_moments_μB": {"Ca": [0.03, -0.03], "La": [0.19, -0.19]}}, "structure": {"cell": {"a": 3.998, "b": 30.768, "c": 3.884}, "sites": [["Ca", "4i", 0, 0.1958, 0], ["La", "4i", 0, 0.0653, 0], ["Mg", "2c", 0.5, 0, 0.5], ["Mg", "4j", 0, 0.3694, 0.5]], "relaxed_in": "r²SCAN", "starting_structure": "a calculated one from the Alexandria database"}, "ground_state": {"method": "r²SCAN", "program": "dft", "energy_above_hull_meV_per_atom": 53}, "notes_on_the_results": {"notes": ["By their coarse meshes of k-points, the list's energies can be several meV off.", "Spins are parallel out to 4.00 Å, and opposed in all of the La–La pairs at 4.02 Å and in 1/3 at 5.58 Å. The spins form alternating (010) layers, 4.0 to 11.4 Å apart. Only some starts reach its moments, and DFT often gives such a metal moments that the real one lacks, so this one's may not be real.", "This is the lowest state found from 13 collinear starts. The list's distances and energies, per La, are from rougher runs with fewer k-points, on the structure relaxed from parallel spins. With the two compared states relaxed and with the full k-points, this state lies 13.6 meV per La below parallel spins."]}}